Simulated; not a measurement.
{"formula": "Y4Bi3Se", "space_group": "Cmmm", "property": "Bader charges", "method": {"name": "r²SCAN+rVV10, with Bader's analysis of the density", "program": "our DFT code", "known_error": "In our tests on over 100 crystals, our DFT code's and VASP's mean charges of an element differed by 0.01 e in the median, and by about 0.3 e at most, in perchlorates, where our DFT code's match a calculation with all the electrons."}, "notes": ["A Bader charge is not an oxidation state: in a salt it's usually smaller, and in an alloy it also counts how the atoms share the space.", "Our own script averages the atoms' charges, and gives any maximum of the density on a bond between two like atoms of a non-metal or metalloid to those atoms.", "Electrons between the atoms, as in an electride, count as an atom's unless the density has a maximum there.", "The values leave out spin–orbit coupling."], "values": {"mean_charges_e": {"Y": 1.71, "Bi": -1.75, "Se": -1.56}, "mean_basin_volumes_Å3": {"Y": 17.2, "Bi": 43.4, "Se": 35.6}}, "structure": {"cell": {"a": 8.715, "b": 12.333, "c": 4.363}, "sites": [["Y", "4g", 0.2426, 0, 0], ["Y", "4j", 0, 0.2456, 0.5], ["Bi", "2c", 0.5, 0, 0.5], ["Bi", "4e", 0.25, 0.25, 0], ["Se", "2d", 0, 0, 0.5]], "relaxed_in": "r²SCAN+rVV10", "starting_structure": "a calculated one from the Alexandria database"}, "ground_state": {"method": "r²SCAN+rVV10", "program": "our DFT code", "energy_above_hull_meV_per_atom": 19, "magnetic_order": "none"}, "run_times": {"this_property": ["Our DFT code, r²SCAN+rVV10 single point with Bader charges (8 atoms, 384 k-points): 7 s on 16 vCPUs (AMD EPYC)."]}}